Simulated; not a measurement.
{"series": "A film of a tetragonal (P4mm) perovskite-type crystal (001), 13 cation planes thick, ending in AO, at the polar bulk's lattice, between RuO₂-ended SrRuO₃(001) electrodes", "what_changes": "the film", "about": "These values are gathered from the members' own records, and the series may have further members that aren't given here. A pair of members is compared in the methods that have both. The methods disagree on it if two put it in opposite orders, each by more than any stated margin, and it's otherwise too close to tell if one is within that margin. Signs are counted likewise. A percentage is null where the mean size is within the margin. Agreement between methods doesn't show that they're right.", "quantities": [{"quantity": "the electron barrier at the top electrode, with the polarisation pointing towards it, with HSE06's band edges, in eV", "methods_and_checks": ["Each is a shorted, periodic stack at 0 K, relaxed in r²SCAN+rVV10 in VASP from one domain, with interfaces that the learned potential PET-MAD proposed. The other methods are single points on that structure. The electrodes are strained onto the film, by amounts and in cells that can differ between members. An alloy is one ordered arrangement. A stack with an electrode of pure Fe, Co or Ni has collinear spin, and any other has no spin, even if it's magnetic. A barrier is the distance from the Fermi level to the film's band edge, extrapolated to its outermost cations along the straight line of the electrostatic potential at its middle's atoms, whose slope is the field. In a polar (001) fluorite that line is fitted with a tail from each face, which falls to 31% a plane, so its field is the one that the middle would have without the faces' distortions. The values with HSE06's edges are r²SCAN+rVV10's, moved by HSE06's shift of the edge in the film's bulk, so for one bulk their changes are r²SCAN+rVV10's own. These ideal interfaces miss our marks against measured ones, which are rough, oxidised and full of defects. Our 52 barriers with HSE06's edges are a mean of 0.6 eV (28%) off, counting three that we couldn't calculate as wholly wrong, and their changes between electrodes 0.47 eV (94%), with 71% of signs right. In GaN the Fermi level always came out too near the valence band, by up to 1.2 eV. In our own tests, HSE06 in the whole stack differed from its edges alone by a mean of 0.15 eV, and by up to 0.7 (25%). An electrode twice as thick moved two stacks' barriers by up to 0.07 eV (3%), and Quantum ESPRESSO matched VASP's PBEsol barriers to a mean of 0.01 eV (under 1%). Faces of nearly the same energy can have very different barriers, and the search can miss a lower one. Between HfO₂, Hf₀.₅Zr₀.₅O₂ and ZrO₂ on one electrode, beyond the usual shift between those films, 30% of the barriers differed by over 0.25 eV (14% of their mean), and the worst by 2.5 eV, which can reverse the change on switching. So such a difference may come from the face that was found, and not from the film or electrode."], "members": [{"member": "BaTiO₃", "note": "Its cell has 16 Å², with an electrode strained by up to 1%. It has doubts on spin and a band edge that may pin a lower method.", "HSE06's edges on r²SCAN+rVV10's line-up": 0.82}, {"member": "PbTiO₃", "note": "Its cell has 15 Å², with an electrode strained by up to 1%. It has doubts on spin and carriers that may spill into the film in r²SCAN+rVV10.", "HSE06's edges on r²SCAN+rVV10's line-up": 0.69}]}, {"quantity": "the electron barrier at the top electrode, with the polarisation pointing towards it, in eV", "methods_and_checks": ["Each is a shorted, periodic stack at 0 K, relaxed in r²SCAN+rVV10 in VASP from one domain, with interfaces that the learned potential PET-MAD proposed. The other methods are single points on that structure. The electrodes are strained onto the film, by amounts and in cells that can differ between members. An alloy is one ordered arrangement. A stack with an electrode of pure Fe, Co or Ni has collinear spin, and any other has no spin, even if it's magnetic. A barrier is the distance from the Fermi level to the film's band edge, extrapolated to its outermost cations along the straight line of the electrostatic potential at its middle's atoms, whose slope is the field. In a polar (001) fluorite that line is fitted with a tail from each face, which falls to 31% a plane, so its field is the one that the middle would have without the faces' distortions. These ideal interfaces miss our marks against measured ones, which are rough, oxidised and full of defects. Our 52 barriers with HSE06's edges are a mean of 0.6 eV (28%) off, counting three that we couldn't calculate as wholly wrong, and their changes between electrodes 0.47 eV (94%), with 71% of signs right. In GaN the Fermi level always came out too near the valence band, by up to 1.2 eV. In our own tests, HSE06 in the whole stack differed from its edges alone by a mean of 0.15 eV, and by up to 0.7 (25%). An electrode twice as thick moved two stacks' barriers by up to 0.07 eV (3%), and Quantum ESPRESSO matched VASP's PBEsol barriers to a mean of 0.01 eV (under 1%). Faces of nearly the same energy can have very different barriers, and the search can miss a lower one. Between HfO₂, Hf₀.₅Zr₀.₅O₂ and ZrO₂ on one electrode, beyond the usual shift between those films, 30% of the barriers differed by over 0.25 eV (14% of their mean), and the worst by 2.5 eV, which can reverse the change on switching. So such a difference may come from the face that was found, and not from the film or electrode."], "members": [{"member": "BaTiO₃", "note": "Its cell has 16 Å², with an electrode strained by up to 1%. It has doubts on spin and a band edge that may pin a lower method.", "r²SCAN+rVV10": 0.43, "PBEsol": 0.19, "LDA": 0.15, "RPBE": 0.25, "TASK": 0.57}, {"member": "PbTiO₃", "note": "Its cell has 15 Å², with an electrode strained by up to 1%. It has doubts on spin and carriers that may spill into the film in r²SCAN+rVV10.", "r²SCAN+rVV10": 0.17, "PBEsol": -0.04, "LDA": -0.08, "RPBE": 0.01, "TASK": 0.28}], "agreement": {"margin": 0.05, "all methods": {"on_each_member's_sign": {"agree": 1, "disagree": 1}, "on_each_pair's_order": {"agree": 1, "disagree": 0}}, "PBEsol against r²SCAN+rVV10": {"on_each_member's_sign": {"agree": 1, "disagree": 0, "too_close_to_tell": 1}, "on_each_pair's_order": {"agree": 1, "disagree": 0}, "mean_difference": -0.225, "mean_absolute_difference_as_percent_of_the_mean_size": 75.0, "mean_absolute_difference_in_changes_between_members_as_percent_of_their_mean_size": 11.5}, "LDA against r²SCAN+rVV10": {"on_each_member's_sign": {"agree": 1, "disagree": 1}, "on_each_pair's_order": {"agree": 1, "disagree": 0}, "mean_difference": -0.265, "mean_absolute_difference_as_percent_of_the_mean_size": 88.3, "mean_absolute_difference_in_changes_between_members_as_percent_of_their_mean_size": 11.5}, "RPBE against r²SCAN+rVV10": {"on_each_member's_sign": {"agree": 1, "disagree": 0, "too_close_to_tell": 1}, "on_each_pair's_order": {"agree": 1, "disagree": 0}, "mean_difference": -0.17, "mean_absolute_difference_as_percent_of_the_mean_size": 56.7, "mean_absolute_difference_in_changes_between_members_as_percent_of_their_mean_size": 7.7}, "TASK against r²SCAN+rVV10": {"on_each_member's_sign": {"agree": 2, "disagree": 0}, "on_each_pair's_order": {"agree": 1, "disagree": 0}, "mean_difference": 0.125, "mean_absolute_difference_as_percent_of_the_mean_size": 41.7, "mean_absolute_difference_in_changes_between_members_as_percent_of_their_mean_size": 11.5}}}, {"quantity": "the electron barrier at the top electrode, with the polarisation pointing away from it, with HSE06's band edges, in eV", "methods_and_checks": ["Each is a shorted, periodic stack at 0 K, relaxed in r²SCAN+rVV10 in VASP from one domain, with interfaces that the learned potential PET-MAD proposed. The other methods are single points on that structure. The electrodes are strained onto the film, by amounts and in cells that can differ between members. An alloy is one ordered arrangement. A stack with an electrode of pure Fe, Co or Ni has collinear spin, and any other has no spin, even if it's magnetic. A barrier is the distance from the Fermi level to the film's band edge, extrapolated to its outermost cations along the straight line of the electrostatic potential at its middle's atoms, whose slope is the field. In a polar (001) fluorite that line is fitted with a tail from each face, which falls to 31% a plane, so its field is the one that the middle would have without the faces' distortions. The values with HSE06's edges are r²SCAN+rVV10's, moved by HSE06's shift of the edge in the film's bulk, so for one bulk their changes are r²SCAN+rVV10's own. These ideal interfaces miss our marks against measured ones, which are rough, oxidised and full of defects. Our 52 barriers with HSE06's edges are a mean of 0.6 eV (28%) off, counting three that we couldn't calculate as wholly wrong, and their changes between electrodes 0.47 eV (94%), with 71% of signs right. In GaN the Fermi level always came out too near the valence band, by up to 1.2 eV. In our own tests, HSE06 in the whole stack differed from its edges alone by a mean of 0.15 eV, and by up to 0.7 (25%). An electrode twice as thick moved two stacks' barriers by up to 0.07 eV (3%), and Quantum ESPRESSO matched VASP's PBEsol barriers to a mean of 0.01 eV (under 1%). Faces of nearly the same energy can have very different barriers, and the search can miss a lower one. Between HfO₂, Hf₀.₅Zr₀.₅O₂ and ZrO₂ on one electrode, beyond the usual shift between those films, 30% of the barriers differed by over 0.25 eV (14% of their mean), and the worst by 2.5 eV, which can reverse the change on switching. So such a difference may come from the face that was found, and not from the film or electrode."], "members": [{"member": "BaTiO₃", "note": "Its cell has 16 Å², with an electrode strained by up to 1%. It has doubts on spin and a band edge that may pin a lower method.", "HSE06's edges on r²SCAN+rVV10's line-up": 1.37}, {"member": "PbTiO₃", "note": "Its cell has 15 Å², with an electrode strained by up to 1%. It has doubts on spin and carriers that may spill into the film in r²SCAN+rVV10.", "HSE06's edges on r²SCAN+rVV10's line-up": 1.76}]}, {"quantity": "the electron barrier at the top electrode, with the polarisation pointing away from it, in eV", "methods_and_checks": ["Each is a shorted, periodic stack at 0 K, relaxed in r²SCAN+rVV10 in VASP from one domain, with interfaces that the learned potential PET-MAD proposed. The other methods are single points on that structure. The electrodes are strained onto the film, by amounts and in cells that can differ between members. An alloy is one ordered arrangement. A stack with an electrode of pure Fe, Co or Ni has collinear spin, and any other has no spin, even if it's magnetic. A barrier is the distance from the Fermi level to the film's band edge, extrapolated to its outermost cations along the straight line of the electrostatic potential at its middle's atoms, whose slope is the field. In a polar (001) fluorite that line is fitted with a tail from each face, which falls to 31% a plane, so its field is the one that the middle would have without the faces' distortions. These ideal interfaces miss our marks against measured ones, which are rough, oxidised and full of defects. Our 52 barriers with HSE06's edges are a mean of 0.6 eV (28%) off, counting three that we couldn't calculate as wholly wrong, and their changes between electrodes 0.47 eV (94%), with 71% of signs right. In GaN the Fermi level always came out too near the valence band, by up to 1.2 eV. In our own tests, HSE06 in the whole stack differed from its edges alone by a mean of 0.15 eV, and by up to 0.7 (25%). An electrode twice as thick moved two stacks' barriers by up to 0.07 eV (3%), and Quantum ESPRESSO matched VASP's PBEsol barriers to a mean of 0.01 eV (under 1%). Faces of nearly the same energy can have very different barriers, and the search can miss a lower one. Between HfO₂, Hf₀.₅Zr₀.₅O₂ and ZrO₂ on one electrode, beyond the usual shift between those films, 30% of the barriers differed by over 0.25 eV (14% of their mean), and the worst by 2.5 eV, which can reverse the change on switching. So such a difference may come from the face that was found, and not from the film or electrode."], "members": [{"member": "BaTiO₃", "note": "Its cell has 16 Å², with an electrode strained by up to 1%. It has doubts on spin and a band edge that may pin a lower method.", "r²SCAN+rVV10": 0.98, "PBEsol": 0.69, "LDA": 0.65, "RPBE": 0.77, "TASK": 1.17}, {"member": "PbTiO₃", "note": "Its cell has 15 Å², with an electrode strained by up to 1%. It has doubts on spin and carriers that may spill into the film in r²SCAN+rVV10.", "r²SCAN+rVV10": 1.23, "PBEsol": 0.92, "LDA": 0.87, "RPBE": 1.0, "TASK": 1.48}], "agreement": {"margin": 0.05, "all methods": {"on_each_member's_sign": {"agree": 2, "disagree": 0}, "on_each_pair's_order": {"agree": 1, "disagree": 0}}, "PBEsol against r²SCAN+rVV10": {"on_each_member's_sign": {"agree": 2, "disagree": 0}, "on_each_pair's_order": {"agree": 1, "disagree": 0}, "mean_difference": -0.3, "mean_absolute_difference_as_percent_of_the_mean_size": 27.1, "mean_absolute_difference_in_changes_between_members_as_percent_of_their_mean_size": 8.0}, "LDA against r²SCAN+rVV10": {"on_each_member's_sign": {"agree": 2, "disagree": 0}, "on_each_pair's_order": {"agree": 1, "disagree": 0}, "mean_difference": -0.345, "mean_absolute_difference_as_percent_of_the_mean_size": 31.2, "mean_absolute_difference_in_changes_between_members_as_percent_of_their_mean_size": 12.0}, "RPBE against r²SCAN+rVV10": {"on_each_member's_sign": {"agree": 2, "disagree": 0}, "on_each_pair's_order": {"agree": 1, "disagree": 0}, "mean_difference": -0.22, "mean_absolute_difference_as_percent_of_the_mean_size": 19.9, "mean_absolute_difference_in_changes_between_members_as_percent_of_their_mean_size": 8.0}, "TASK against r²SCAN+rVV10": {"on_each_member's_sign": {"agree": 2, "disagree": 0}, "on_each_pair's_order": {"agree": 1, "disagree": 0}, "mean_difference": 0.22, "mean_absolute_difference_as_percent_of_the_mean_size": 19.9, "mean_absolute_difference_in_changes_between_members_as_percent_of_their_mean_size": 24.0}}}, {"quantity": "the upward polarisation in the film's middle, as a share of the bulk's at the same strain, after relaxing from the upward state", "methods_and_checks": ["Each is a shorted, periodic stack at 0 K, relaxed in r²SCAN+rVV10 in VASP from one domain, with interfaces that the learned potential PET-MAD proposed. The other methods are single points on that structure. The electrodes are strained onto the film, by amounts and in cells that can differ between members. An alloy is one ordered arrangement. A stack with an electrode of pure Fe, Co or Ni has collinear spin, and any other has no spin, even if it's magnetic. The barriers' changes on switching also miss our mark. Eight are a mean of 0.7 eV (130%) from measured ones, which is worse than guessing no change. SrRuO₃'s screening length on BaTiO₃ is 2.1 and 3.4 times two measured ones. An electrode twice as thick moved two stacks' changes by 0.05 eV (14 and 10%). Faces of nearly the same energy can have very different barriers, and the search can miss a lower one. Between HfO₂, Hf₀.₅Zr₀.₅O₂ and ZrO₂ on one electrode, beyond the usual shift between those films, 30% of the barriers differed by over 0.25 eV (14% of their mean), and the worst by 2.5 eV, which can reverse the change on switching. So such a difference may come from the face that was found, and not from the film or electrode."], "members": [{"member": "BaTiO₃", "note": "Its cell has 16 Å², with an electrode strained by up to 1%. It has doubts on spin and a band edge that may pin a lower method.", "r²SCAN+rVV10": 0.43}, {"member": "PbTiO₃", "note": "Its cell has 15 Å², with an electrode strained by up to 1%. It has doubts on spin and carriers that may spill into the film in r²SCAN+rVV10.", "r²SCAN+rVV10": 0.64}]}, {"quantity": "the top electrode's electron barrier with the polarisation pointing away from it, less that with it pointing towards it, in eV", "methods_and_checks": ["Each is a shorted, periodic stack at 0 K, relaxed in r²SCAN+rVV10 in VASP from one domain, with interfaces that the learned potential PET-MAD proposed. The other methods are single points on that structure. The electrodes are strained onto the film, by amounts and in cells that can differ between members. An alloy is one ordered arrangement. A stack with an electrode of pure Fe, Co or Ni has collinear spin, and any other has no spin, even if it's magnetic. A barrier is the distance from the Fermi level to the film's band edge, extrapolated to its outermost cations along the straight line of the electrostatic potential at its middle's atoms, whose slope is the field. In a polar (001) fluorite that line is fitted with a tail from each face, which falls to 31% a plane, so its field is the one that the middle would have without the faces' distortions. A cubic electrode on a perovskite starts from one registry in both polarities, and otherwise each polarity has its own lowest interfaces. A change in their bonding can outweigh the imperfect screening, and reverse the sign. The barriers' changes on switching also miss our mark. Eight are a mean of 0.7 eV (130%) from measured ones, which is worse than guessing no change. SrRuO₃'s screening length on BaTiO₃ is 2.1 and 3.4 times two measured ones. An electrode twice as thick moved two stacks' changes by 0.05 eV (14 and 10%). Faces of nearly the same energy can have very different barriers, and the search can miss a lower one. Between HfO₂, Hf₀.₅Zr₀.₅O₂ and ZrO₂ on one electrode, beyond the usual shift between those films, 30% of the barriers differed by over 0.25 eV (14% of their mean), and the worst by 2.5 eV, which can reverse the change on switching. So such a difference may come from the face that was found, and not from the film or electrode."], "members": [{"member": "BaTiO₃", "note": "Its cell has 16 Å², with an electrode strained by up to 1%. It has doubts on spin and a band edge that may pin a lower method.", "r²SCAN+rVV10": 0.55, "PBEsol": 0.49, "LDA": 0.5, "RPBE": 0.52, "TASK": 0.61}, {"member": "PbTiO₃", "note": "Its cell has 15 Å², with an electrode strained by up to 1%. It has doubts on spin and carriers that may spill into the film in r²SCAN+rVV10.", "r²SCAN+rVV10": 1.06, "PBEsol": 0.96, "LDA": 0.95, "RPBE": 0.99, "TASK": 1.2}], "agreement": {"margin": 0.05, "all methods": {"on_each_member's_sign": {"agree": 2, "disagree": 0}, "on_each_pair's_order": {"agree": 1, "disagree": 0}}, "PBEsol against r²SCAN+rVV10": {"on_each_member's_sign": {"agree": 2, "disagree": 0}, "on_each_pair's_order": {"agree": 1, "disagree": 0}, "mean_difference": -0.08, "mean_absolute_difference_as_percent_of_the_mean_size": 9.9, "mean_absolute_difference_in_changes_between_members_as_percent_of_their_mean_size": 7.8}, "LDA against r²SCAN+rVV10": {"on_each_member's_sign": {"agree": 2, "disagree": 0}, "on_each_pair's_order": {"agree": 1, "disagree": 0}, "mean_difference": -0.08, "mean_absolute_difference_as_percent_of_the_mean_size": 9.9, "mean_absolute_difference_in_changes_between_members_as_percent_of_their_mean_size": 11.8}, "RPBE against r²SCAN+rVV10": {"on_each_member's_sign": {"agree": 2, "disagree": 0}, "on_each_pair's_order": {"agree": 1, "disagree": 0}, "mean_difference": -0.05, "mean_absolute_difference_as_percent_of_the_mean_size": 6.2, "mean_absolute_difference_in_changes_between_members_as_percent_of_their_mean_size": 7.8}, "TASK against r²SCAN+rVV10": {"on_each_member's_sign": {"agree": 2, "disagree": 0}, "on_each_pair's_order": {"agree": 1, "disagree": 0}, "mean_difference": 0.1, "mean_absolute_difference_as_percent_of_the_mean_size": 12.4, "mean_absolute_difference_in_changes_between_members_as_percent_of_their_mean_size": 15.7}}}, {"quantity": "the top electrode's effective screening length, in Å", "methods_and_checks": ["Each is a shorted, periodic stack at 0 K, relaxed in r²SCAN+rVV10 in VASP from one domain, with interfaces that the learned potential PET-MAD proposed. The other methods are single points on that structure. The electrodes are strained onto the film, by amounts and in cells that can differ between members. An alloy is one ordered arrangement. A stack with an electrode of pure Fe, Co or Ni has collinear spin, and any other has no spin, even if it's magnetic. A barrier is the distance from the Fermi level to the film's band edge, extrapolated to its outermost cations along the straight line of the electrostatic potential at its middle's atoms, whose slope is the field. In a polar (001) fluorite that line is fitted with a tail from each face, which falls to 31% a plane, so its field is the one that the middle would have without the faces' distortions. The effective screening length is ε₀ times the barrier's change on switching, over the displacement field's. A cubic electrode on a perovskite starts from one registry in both polarities, and otherwise each polarity has its own lowest interfaces. A change in their bonding can outweigh the imperfect screening, and reverse the sign. The barriers' changes on switching also miss our mark. Eight are a mean of 0.7 eV (130%) from measured ones, which is worse than guessing no change. SrRuO₃'s screening length on BaTiO₃ is 2.1 and 3.4 times two measured ones. An electrode twice as thick moved two stacks' changes by 0.05 eV (14 and 10%). Faces of nearly the same energy can have very different barriers, and the search can miss a lower one. Between HfO₂, Hf₀.₅Zr₀.₅O₂ and ZrO₂ on one electrode, beyond the usual shift between those films, 30% of the barriers differed by over 0.25 eV (14% of their mean), and the worst by 2.5 eV, which can reverse the change on switching. So such a difference may come from the face that was found, and not from the film or electrode."], "members": [{"member": "BaTiO₃", "note": "Its cell has 16 Å², with an electrode strained by up to 1%. It has doubts on spin and a band edge that may pin a lower method.", "r²SCAN+rVV10": 0.178}, {"member": "PbTiO₃", "note": "Its cell has 15 Å², with an electrode strained by up to 1%. It has doubts on spin and carriers that may spill into the film in r²SCAN+rVV10.", "r²SCAN+rVV10": 0.084}]}, {"quantity": "the field along the polarisation, in MV/cm", "methods_and_checks": ["Each is a shorted, periodic stack at 0 K, relaxed in r²SCAN+rVV10 in VASP from one domain, with interfaces that the learned potential PET-MAD proposed. The other methods are single points on that structure. The electrodes are strained onto the film, by amounts and in cells that can differ between members. An alloy is one ordered arrangement. A stack with an electrode of pure Fe, Co or Ni has collinear spin, and any other has no spin, even if it's magnetic. A barrier is the distance from the Fermi level to the film's band edge, extrapolated to its outermost cations along the straight line of the electrostatic potential at its middle's atoms, whose slope is the field. In a polar (001) fluorite that line is fitted with a tail from each face, which falls to 31% a plane, so its field is the one that the middle would have without the faces' distortions. A cubic electrode on a perovskite starts from one registry in both polarities, and otherwise each polarity has its own lowest interfaces. A change in their bonding can outweigh the imperfect screening, and reverse the sign. The barriers' changes on switching also miss our mark. Eight are a mean of 0.7 eV (130%) from measured ones, which is worse than guessing no change. SrRuO₃'s screening length on BaTiO₃ is 2.1 and 3.4 times two measured ones. An electrode twice as thick moved two stacks' changes by 0.05 eV (14 and 10%). Faces of nearly the same energy can have very different barriers, and the search can miss a lower one. Between HfO₂, Hf₀.₅Zr₀.₅O₂ and ZrO₂ on one electrode, beyond the usual shift between those films, 30% of the barriers differed by over 0.25 eV (14% of their mean), and the worst by 2.5 eV, which can reverse the change on switching. So such a difference may come from the face that was found, and not from the film or electrode."], "members": [{"member": "BaTiO₃", "note": "Its cell has 16 Å², with an electrode strained by up to 1%. It has doubts on spin and a band edge that may pin a lower method.", "r²SCAN+rVV10": -2.27, "PBEsol": -2.05, "LDA": -2.09, "RPBE": -2.16, "TASK": -2.52}, {"member": "PbTiO₃", "note": "Its cell has 15 Å², with an electrode strained by up to 1%. It has doubts on spin and carriers that may spill into the film in r²SCAN+rVV10.", "r²SCAN+rVV10": -4.4, "PBEsol": -3.96, "LDA": -3.94, "RPBE": -4.07, "TASK": -4.95}], "agreement": {"margin": 0.3, "all methods": {"on_each_member's_sign": {"agree": 2, "disagree": 0}, "on_each_pair's_order": {"agree": 1, "disagree": 0}}, "PBEsol against r²SCAN+rVV10": {"on_each_member's_sign": {"agree": 2, "disagree": 0}, "on_each_pair's_order": {"agree": 1, "disagree": 0}, "mean_difference": 0.33, "mean_absolute_difference_as_percent_of_the_mean_size": 9.9, "mean_absolute_difference_in_changes_between_members_as_percent_of_their_mean_size": 10.3}, "LDA against r²SCAN+rVV10": {"on_each_member's_sign": {"agree": 2, "disagree": 0}, "on_each_pair's_order": {"agree": 1, "disagree": 0}, "mean_difference": 0.32, "mean_absolute_difference_as_percent_of_the_mean_size": 9.6, "mean_absolute_difference_in_changes_between_members_as_percent_of_their_mean_size": 13.1}, "RPBE against r²SCAN+rVV10": {"on_each_member's_sign": {"agree": 2, "disagree": 0}, "on_each_pair's_order": {"agree": 1, "disagree": 0}, "mean_difference": 0.22, "mean_absolute_difference_as_percent_of_the_mean_size": 6.6, "mean_absolute_difference_in_changes_between_members_as_percent_of_their_mean_size": 10.3}, "TASK against r²SCAN+rVV10": {"on_each_member's_sign": {"agree": 2, "disagree": 0}, "on_each_pair's_order": {"agree": 1, "disagree": 0}, "mean_difference": -0.4, "mean_absolute_difference_as_percent_of_the_mean_size": 12.0, "mean_absolute_difference_in_changes_between_members_as_percent_of_their_mean_size": 14.1}}}]}